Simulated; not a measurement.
{"formula": "Ca[B(OH)4]2", "space_group": "P-1", "property": "refractive index and optical absorption", "method": {"name": "r²SCAN+rVV10 by independent particles, moved to HSE06's gap, without excitons, local fields, phonons or spin–orbit coupling", "program": "dft", "known_error": "In our tests on 54 crystals with direct gaps over 1.2 eV, it missed the refractive index measured below the gap by 3% on average, while Abbe numbers were about a quarter too high, and absorption near the edge was often only half the measured."}, "notes": ["Local fields would lower the index and the absorption most for light polarised perpendicular to its layers. In our tests on four layered semiconductors, that index less the one within the layers was 0.2 to 0.6 too high, so a large birefringence may be half the real one, and a small one many times too small or of the wrong sign.", "The onsets share the error of HSE06's gap. In our tests on 19 crystals other than halides to which it gave over 6 eV, HSE06 missed the measured gap, mostly an edge of absorption, by 0.65 eV on average, and was usually too narrow.", "The remaining notes are on the crystal's structure and ground state.", "The gap in r²SCAN+rVV10 is typically 20 to 30% too narrow, by our tests."], "values": {"refractive_index_at_long_wavelengths": 1.57, "electronic_permittivity": 2.47, "refractive_index_at_589_nm": 1.58, "refractive_index_at_589_nm_by_polarisation": {"at 51° from a": 1.57, "at 44° from c": 1.58, "along b": 1.59}, "birefringence_at_long_wavelengths": 0.017, "birefringence_at_589_nm": 0.018, "abbe_number": 93, "onset_of_direct_absorption_at_1_per_μm_eV": 8.11, "onset_above_band_gap_eV": 0.37, "onset_of_direct_absorption_at_10_per_μm_eV": 9.04, "direct_absorption_at_589_nm_per_μm": 0, "efficiency_of_an_ideal_solar_cell_0.5_μm_thick_by_direct_absorption_percent": 0.0}, "measured": ["Measured: refractive index 1.572 (frolovite, at 589 nm)."], "structure": {"cell": {"a": 5.625, "b": 7.656, "c": 7.851, "alpha": 64.62, "beta": 72.63, "gamma": 71.31}, "sites": [["Ca", "2i", 0.1526, 0.2331, 0.322], ["H", "2i", 0.0693, 0.7305, 0.9599], ["H", "2i", 0.1256, 0.7969, 0.2889], ["H", "2i", 0.1393, 0.3599, 0.7108], ["H", "2i", 0.3317, 0.4645, 0.45], ["H", "2i", 0.3733, 0.7915, 0.5758], ["H", "2i", 0.4111, 0.8466, 0.059], ["H", "2i", 0.4545, 0.3955, 0.0363], ["H", "2i", 0.4467, 0.0465, 0.7936], ["B", "2i", 0.1756, 0.9677, 0.7345], ["B", "2i", 0.4076, 0.4261, 0.7868], ["O", "2i", 0.0137, 0.139, 0.1183], ["O", "2i", 0.0608, 0.1815, 0.6642], ["O", "2i", 0.1947, 0.4788, 0.6891], ["O", "2i", 0.233, 0.9092, 0.5638], ["O", "2i", 0.3085, 0.4504, 0.9733], ["O", "2i", 0.4123, 0.9241, 0.8016], ["O", "2i", 0.4167, 0.4347, 0.3338], ["O", "2i", 0.4473, 0.7778, 0.1892]], "relaxed_in": "r²SCAN+rVV10", "starting_structure": "a calculated one from the Materials Project"}, "ground_state": {"method": "r²SCAN+rVV10", "program": "dft", "energy_above_hull_meV_per_atom": 19, "magnetic_order": "none"}, "notes_on_the_results": {"notes": ["Every transition is moved up by 1.38 eV, which makes the least direct gap 7.83 eV, as in HSE06. The band gap in HSE06 is 7.74 eV, and without phonons nothing is absorbed between the two.", "The transition across r²SCAN+rVV10's least direct gap, at Γ, is forbidden or nearly so: its Kane energy 2|p|²/m is under 0.01 eV. The first transition at that point whose mean Kane energy is 1 eV or more lies 0.28 eV higher.", "Some polarisation reaches 1 per μm at 7.92 eV, and at 8.56 eV all of them do, a spread of 0.63 eV. The first polarisation lies at 33° from c and the last at 27° from a, 72° apart.", "Up to 15 eV, the mean ε₂, smoothed by 0.1 eV, has peaks of 2.1 at 11.4 eV and 2.2 at 13.2 eV.", "The remaining notes are on the crystal's structure and ground state.", "Another structure of this formula, one from the Materials Project in space group P-1 too but with its atoms arranged differently, lies 15 meV per atom below the crystal."]}, "run_times": {"this_property": ["HSE06 single point with band energies (38 atoms, 24 k-points, bands at 4 k-points): 21 s on 16 vCPUs (AMD EPYC).", "r²SCAN+rVV10 single point with independent-particle optics (38 atoms, 64 k-points, 165 bands, k·p interpolation between the k-points): 40 s on 16 vCPUs (AMD EPYC).", "r²SCAN+rVV10 single point with independent-particle optics (38 atoms, 64 k-points, 1 k-point for the optics, 70 empty bands): 22 s on 16 vCPUs (AMD EPYC).", "Together these used 22 vCPU-minutes."]}}